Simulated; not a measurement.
{"formula": "KAlSnS4", "space_group": "I-4", "property": "electric field gradients and quadrupole couplings", "method": {"name": "r²SCAN+rVV10", "program": "dft", "known_error": "In our tests on 74 crystals, 83 quadrupole couplings of various elements lay typically 10% from the measured ones, and within 25% four times in five, though small ones can be far off."}, "notes": ["The gradients are for atoms at rest. Vzz is the tensor's principal value of largest size. A coupling is the size of eQVzz/h, for the isotope's tabulated quadrupole moment Q (Stone, IAEA, INDC(NDS)-0833, 2021).", "Spin–orbit coupling is left out, which can move the gradients at and beside Sn. In our tests it moved some heavy elements' by next to nothing, and Bi's in Bi₂Se₃ by over half.", "The remaining notes are on the crystal's structure and ground state.", "The gap in r²SCAN+rVV10 is typically 20 to 30% too narrow, by our tests."], "values": {"sites": {"K": {"Vzz_1e21_V_per_m2": 1.11, "asymmetry": 0.0, "isotope": "39K", "quadrupole_coupling_size_MHz": 1.62, "highest_NQR_line_MHz": 0.809}, "Al": {"Vzz_1e21_V_per_m2": 3.17, "asymmetry": 0.0, "Vzz_axis": "along c", "isotope": "27Al", "quadrupole_coupling_size_MHz": 11.3, "highest_NQR_line_MHz": 3.38}, "Sn": {"Vzz_1e21_V_per_m2": 1.25, "asymmetry": 0.0}, "S": {"Vzz_1e21_V_per_m2": 12.8, "asymmetry": 0.65, "isotope": "33S", "quadrupole_coupling_size_MHz": 21.5, "highest_NQR_line_MHz": 11.5}}}, "structure": {"cell": {"a": 6.724, "c": 8.48}, "sites": [["K", "2a", 0, 0, 0], ["Al", "2c", 0, 0.5, 0.25], ["Sn", "2b", 0, 0, 0.5], ["S", "8g", 0.1783, 0.24, 0.3448]], "relaxed_in": "r²SCAN+rVV10", "starting_structure": "a calculated one from the Alexandria database"}, "ground_state": {"method": "r²SCAN+rVV10", "program": "dft", "energy_above_hull_meV_per_atom": 71, "magnetic_order": "none"}, "notes_on_the_results": {"notes": ["By Löwdin's projections, Al's p orbital along the axis of Vzz holds 0.49 electrons, and the two across it 0.58 each on average. These counts move charge from anions to cations, so they compare only between sites with like neighbours, and to about 0.03 electron. In our tests an imbalance of under 0.2 electron followed the gradient poorly."]}, "run_times": {"this_property": ["r²SCAN+rVV10 single point with electric field gradients (7 atoms, 192 k-points): 21 s on 4 vCPUs (Intel Xeon).", "r²SCAN+rVV10 single point (7 atoms, 192 k-points): 22 s on 4 vCPUs (Intel Xeon).", "Together these used 2.9 vCPU-minutes."]}}